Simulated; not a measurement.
{"formula": "SrCoGa4", "space_group": "Pmma", "property": "relaxed structure and formation energy", "method": {"name": "r²SCAN", "program": "dft", "known_error": "On alloys and other crystals with few anions or none in our tests, it missed measured formation enthalpies by 0.05 eV per atom and volumes by 1.5% on average. Its competing phases and elements may have used any of our builds. Put on one zero, their energies agreed within 0.13 meV per atom in nine of ten, but about one magnetic run in fifty ended in another state."}, "notes": ["A learned potential took the relaxation's first steps, and DFT finished it. No distortion of lower symmetry was looked for, except any that an order of spins or orbitals brings, so the crystal may be unstable against one.", "The hull is built from a list of measured and predicted phases of these elements, in the same method. Most of those were relaxed by a learned potential and then loosely by DFT, which in a few left the potential's cell as it was.", "In our tests the cohesive energies of 22 transition metals missed by 0.4 eV per atom on average, and a compound carries its elements' errors in proportion.", "The states at the Fermi level are averaged over about 0.1 eV.", "A label such as Ga1 counts that element's sites, in the structure's order.", "Our list of phases has no other structure of this formula, so none was compared.", "r²SCAN puts the magnetic metals Cr, Fe and Co too low in energy beside many of their compounds, so one that has been made can seem unstable, most of all where that element is among its competing phases. In our tests, the formation energies of CoSb, Co₂P, Zr₂Co, HfCo₂, FeGe, FeSi and Cr₃Si lay about 0.1 to 0.2 eV per atom above measured ones, but those of Pt's alloys with Cr or Fe (CrPt₃, FePt, FePt₃ and Fe₃Pt) lay about as far below."], "values": {"formation_energy_eV_per_atom": -0.354, "energy_above_hull_meV_per_atom": 59, "cohesive_energy_eV_per_atom": 3.33, "band_gap_eV": 0.0, "states_at_fermi_level_per_eV_per_atom": 0.33, "unenhanced_sommerfeld_coefficient_mJ_per_K2_per_mol_of_atoms": 0.77, "density_g_per_cm3": 6.39, "volume_Å3_per_atom": 18.42, "magnetic_order": "none", "dimensions_of_bonding": 3, "is_polar": false, "nearest_neighbours_Å": {"Co–Ga": 2.28, "Sr–Co": 3.15}, "neighbours": {"Sr": "1 Co at 3.15 Å and 12 Ga at 3.16 to 3.46 Å", "Co": "8 Ga (2 at 2.28, 4 at 2.53 and 2 at 2.57 Å) and 1 Sr at 3.15 Å", "Ga1": "2 Co at 2.28 Å (180° apart), 8 Ga (4 at 2.79 and 4 at 2.88 Å) and 2 Sr at 3.46 Å", "Ga2": "2 Co at 2.57 Å, 8 Ga (2 at 2.78, 4 at 2.79 and 2 at 2.97 Å) and 2 Sr at 3.16 Å [distorted cuboctahedron]", "Ga3": "2 Co at 2.53 Å, 5 Ga at 2.72 to 2.97 Å and 4 Sr (2 at 3.29 and 2 at 3.37 Å)"}, "shortest_distances_of_other_pairs_Å": {"Sr–Sr": 3.96, "Co–Co": 3.96}, "lowest_mixture_of_other_formulas": [{"formula": "SrGa4", "space_group": "I4/mmm", "share_of_atoms": 0.417, "formation_energy_eV_per_atom": -0.479, "structure_is_from": "the Materials Project"}, {"formula": "CoGa", "space_group": "Pm-3m", "share_of_atoms": 0.333, "formation_energy_eV_per_atom": -0.189, "structure_is_from": "the Materials Project"}, {"formula": "SrGa2", "space_group": "P6/mmm", "share_of_atoms": 0.25, "formation_energy_eV_per_atom": -0.602, "structure_is_from": "the Materials Project"}], "energy_above_that_mixture_meV_per_atom": 59}, "structure": {"cell": {"a": 7.693, "b": 3.963, "c": 7.251}, "sites": [["Sr", "2e", 0.25, 0, 0.396], ["Co", "2e", 0.25, 0, 0.8306], ["Ga", "2a", 0, 0, 0], ["Ga", "2f", 0.25, 0.5, 0.0557], ["Ga", "4j", 0.0733, 0.5, 0.7216]], "relaxed_in": "r²SCAN", "before_relaxation": {"source": "a calculated one from the Alexandria database", "space_group": "Pmma", "cell": {"a": 7.742, "b": 4.007, "c": 7.302}, "sites": [["Sr", "2e", 0.25, 0, 0.3909], ["Co", "2e", 0.25, 0, 0.8262], ["Ga", "2a", 0, 0, 0], ["Ga", "2f", 0.25, 0.5, 0.0511], ["Ga", "4j", 0.0727, 0.5, 0.7107]]}}, "notes_on_the_results": {"notes": ["The formation energy is relative to fcc Sr (ferromagnetic in r²SCAN, unlike the real metal; the moments lower that metal by about 8 meV per Sr atom), ferromagnetic fcc Co (lower in r²SCAN than its usual form) and α-Ga.", "The relaxed crystal is itself among the listed phases, one from Alexandria.", "No lower state came from starting with parallel or opposed spins."]}, "run_times": {"relaxation_and_ground_state": ["The learned potential PET-OMat, first guess at the structure, which DFT may not use (12 atoms): 16 s on 4 vCPUs (Intel Xeon).", "r²SCAN single point, 12 runs: from 9 s (12 atoms, 54 k-points, spin-polarised) to 56 s (24 atoms, 80 k-points, spin-polarised, light settings) on 4 vCPUs, summing to 5.7 min.", "r²SCAN relaxation (12 atoms, 168 k-points, 6 steps): 37 s on 4 vCPUs (Intel Xeon 6975P-C).", "r²SCAN relaxation (12 atoms, 400 k-points, 4 steps): 23 s on 16 vCPUs (Intel Xeon).", "r²SCAN single point with band energies (12 atoms, 224 k-points, bands at 206 k-points): 41 s on 4 vCPUs (AMD EPYC).", "Together these used 35 vCPU-minutes."]}}